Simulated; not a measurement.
{"material": "amorphous Sn₈Se₉₂", "nominal_atomic_percent": {"Se": 92.0, "Sn": 8.0}, "how_its_cells_were_made": "A learned potential (a NEP) cooled 6 melts of about 100 atoms (starting temperature 1200 K) at 0.7 K/ps, under 0.3 GPa, and another, PET-MAD, annealed them. VASP, in r²SCAN+rVV10 without spin, then relaxed each glass's atoms and volume at 0 K. The melts were cooled under a load, which was chosen to bring six trial glasses near their measured densities. So fast a quench leaves more disorder than a real glass has, and the composition may really crystallise or unmix.", "cell": "Number 1 of 6. One cell's values scatter about the glass's.", "atoms_in_the_cell": {"Se": 92, "Sn": 8}, "structure": {"method": "A learned potential's quench, last relaxed in r²SCAN+rVV10 by our DFT code.", "cubic_cell_side_angstrom": 14.608, "positions_angstrom": {"Se": [[10.95, 8.15, 9.94], [11.09, 14.37, 13.67], [13.26, 11.6, 3.48], [5.26, 5.12, 8.64], [13.97, 0.53, 5.35], [5.03, 3.03, 7.49], [0.05, 8.63, 8.65], [7.16, 5.93, 7.57], [6.92, 0.37, 12.65], [2.43, 8.61, 3.24], [9.35, 13.63, 6.24], [7.53, 10.14, 6.97], [9.61, 12.92, 8.5], [9.02, 4.71, 1.42], [7.91, 0.62, 0.2], [4.69, 10.6, 11.12], [12.15, 11.08, 11.95], [0.51, 10.78, 9.5], [5.45, 2.81, 2.62], [1.93, 12.64, 11.63], [9.87, 8.36, 2.41], [13.3, 14.07, 12.99], [8.49, 1.61, 9.36], [9.55, 12.91, 12.55], [1.27, 11.35, 5.64], [6.68, 12.3, 4.1], [10.81, 5.26, 8.96], [3.77, 8.6, 7.54], [14.28, 2.35, 1.91], [9.58, 5.36, 12.58], [5.94, 6.54, 5.57], [4.62, 1.45, 9.14], [4.57, 12.9, 7.07], [13.36, 0.73, 10.94], [10.31, 10.27, 10.52], [14.53, 10.92, 1.63], [2.1, 8.43, 12.2], [0.37, 4.93, 10.28], [13.45, 4.36, 13.59], [11.04, 11.95, 2.69], [1.23, 5.36, 8.16], [3.09, 13.13, 1.86], [4.6, 12.96, 0.08], [1.37, 0.02, 4.34], [7.79, 11.36, 0.99], [11.44, 2.72, 6.5], [2.19, 14.61, 12.92], [8.86, 7.57, 13.07], [12.35, 7.64, 13.22], [5.64, 10.84, 0.12], [2.01, 8.66, 14.53], [7.24, 9.12, 9.05], [5.03, 1.75, 12.97], [0.65, 3.12, 14.47], [2.37, 0.75, 8.73], [10.01, 10.23, 3.88], [9.73, 7.72, 6.02], [7.57, 7.89, 2.45], [13.56, 9.27, 12.01], [6.7, 7.31, 13.89], [13.95, 14.51, 7.66], [11.97, 3.22, 8.72], [0.28, 3.65, 6.74], [7.81, 2.64, 5.05], [13.11, 4.23, 2.72], [10.73, 1.1, 3.03], [11.72, 2.8, 13.62], [3.6, 6.64, 11.81], [5.28, 13.92, 5.04], [2.06, 3.78, 11.47], [2.94, 1.62, 5.22], [9.31, 10.96, 13.89], [3.87, 5.79, 1.0], [3.45, 3.58, 1.67], [6.97, 10.81, 10.7], [5.09, 10.57, 3.77], [11.85, 11.05, 6.86], [0.96, 12.88, 0.85], [7.34, 5.93, 3.79], [0.63, 6.86, 0.66], [8.94, 4.88, 10.36], [6.07, 3.87, 13.13], [1.8, 3.64, 4.98], [3.77, 12.61, 10.18], [11.41, 6.76, 4.66], [0.77, 7.45, 4.55], [13.1, 7.82, 0.83], [8.41, 1.06, 3.41], [4.21, 7.12, 2.93], [7.69, 13.98, 9.33], [5.76, 7.46, 11.66], [13.0, 6.45, 6.43]], "Sn": [[11.07, 3.19, 1.52], [7.17, 3.04, 0.69], [5.04, 10.45, 6.33], [14.15, 11.97, 7.43], [1.26, 1.39, 10.97], [1.48, 8.95, 6.49], [9.21, 1.5, 6.89], [11.82, 8.54, 7.5]]}}, "density": {"method": "The volume that VASP's r²SCAN+rVV10 gave after the learned potential's quench.", "known_error": "It was about 4% under the measured density in 32 chalcogenide glasses and films.", "g_per_cm3": 4.38}, "thermal_conductivity": {"method": "Calculated by the harmonic theory of Allen and Feldman, in r²SCAN+rVV10 without spin, by our plane-wave PAW DFT code. That relaxed the cell's atoms again at its volume, to 0.003 eV/Å, and found its force constants by perturbation theory, at 300 eV and Γ. They were interpolated to 4×4×4 wavevectors, with the long-ranged forces of the Born charges. A mode's diffusivity sums its couplings to the others by the heat flux, and we gave that sum's delta function a Gaussian's standard deviation of 0.34 meV, which is four spacings of the lower half of the modes. The modes have Bose–Einstein statistics, and the structure is frozen at every temperature. Anharmonicity, the long free paths of sound waves, any electrons' heat and a film's interfaces are left out.", "known_error": "It usually reads low, and it failed its check on changes. For about 35 chalcogenide glasses and films at room temperature, it gave a median of about 0.75 of the measured value, and 0.6 to 1.15 for eight in ten. Most bulk selenides read about 0.7, as did Ge₂Sb₂Te₅, the best-measured film, while one laboratory's films and two Te-rich glasses mostly read high. It followed the changes among bulk Ge–Ga–Se glasses, but among like tellurides it did worse than assuming none. Other temperatures are unchecked, and many such glasses soften or crystallise below 600 K.", "at_300_k_w_per_m_k": 0.141, "along_x_y_and_z_at_300_k_w_per_m_k": [0.168, 0.131, 0.124], "by_temperature_w_per_m_k": {"100 K": 0.13, "150 K": 0.136, "200 K": 0.139, "250 K": 0.14, "300 K": 0.141, "400 K": 0.141, "500 K": 0.142, "600 K": 0.142}}, "dielectric_response": {"method": "Perturbation theory in r²SCAN+rVV10 by our DFT code, on one shifted k-point, with the ions' part from the harmonic modes at Γ. One soft mode can dominate that part in a cell.", "known_error": "These weren't checked against measurements, and defect levels in a quenched cell's gap can inflate them. In 99 chalcogenide cells the electronic constant was a median 6% above that of a method in VASP, and the static one 9%.", "electronic_dielectric_constant": 7.66, "static_dielectric_constant": 9.72, "mean_born_charges_e": {"Se": -0.24, "Sn": 2.73}}, "run_times": ["r²SCAN+rVV10 relaxation, perturbation theory with a field and Allen–Feldman sums in our DFT code (100 atoms): 1,063 s on 16 vCPUs (AMD EPYC)."]}